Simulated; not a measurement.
{"formula": "AgTi3S6", "space_group": "P-31c", "property": "surface energy and work function", "of": {"face": "(0 0 0 1)", "terminations": ["Ag, with 3 S at 1.78 Å beneath it as cut", "3 S, with 3 Ti at 1.42 Å beneath it as cut"]}, "method": {"name": "r²SCAN on a slab", "program": "dft", "known_error": "In our r²SCAN tests, work functions were 0.2 eV too low on average and up to 0.7 (37 faces of 16 crystals), and five elements' mean surface energies within 21% of measurement; compounds' are untested."}, "notes": ["The surface stress is rough: in our test on one face of a metal, it went from 0.8 to 1.9 N/m with the mesh and the thickness.", "The cut breaks 9.8 Ag–S (2.68 Å) and 3.3 Ag–Ti (3.22 Å) bonds per nm², for the two new faces together.", "The slab's two sides differ, so its energy and stress are their means, and any pair of numbers is in the order of the terminations.", "The slab is bare and stoichiometric. A learned potential (PET-OMat) chose its cut and starting positions, from which r²SCAN relaxed it, with its middle held. A reconstruction may have been missed, and no other thickness was tried."], "caution": "Some of these results are doubtful; see the notes after them.", "values": {"mean_surface_energy_J_per_m2": 0.37, "work_function_eV": [3.08, 5.65], "mean_tensile_surface_stress_averaged_over_directions_N_per_m": -0.1, "outer_atoms_move_out_from_slab_middle_A": [{"Ag": -0.26}, {"S": -0.02}]}, "structure": {"cell": {"a": 5.95, "c": 12.784}, "sites": [["Ag", "2c", "1/3", "2/3", 0.25], ["Ti", "2b", 0, 0, 0], ["Ti", "4f", "1/3", "2/3", -0.0017], ["S", "12i", 0.0032, 0.333, 0.6112]], "relaxed_in": "r²SCAN", "starting_structure": "a calculated one from the Open Quantum Materials Database", "slab": {"atoms": 20, "thickness_A": 12.8, "surface_cell": {"a": 5.95, "b": 5.95, "gamma": 120.0}}}, "ground_state": {"method": "r²SCAN", "program": "dft", "energy_above_hull_meV_per_atom": 1, "magnetic_order": "none"}, "notes_on_the_results": {"notes": ["The atoms of so soft a crystal can stay where the learned potential left them, with forces under the limit, so the outer atoms' moves are unsure.", "Another cut of this face gives 0.33 J/m²."]}, "run_times": {"this_property": ["The learned potential PET-OMat, first guess at the structure, which DFT may not use (20 atoms): 8 s on 4 vCPUs (Intel Xeon).", "The learned potential PET-OMat, screening and relaxations of candidate slabs, 3 runs (at most 112 atoms): from 85 s (1 face) to 6.8 min (14 faces) on 16 vCPUs, summing to 10 min.", "r²SCAN relaxation in a fixed cell, 4 runs (cell with vacuum): from 20 s (20 atoms, 49 k-points, 5 steps) to 2.9 min (100 atoms, 12 k-points, 6 steps) on 16 vCPUs (AMD EPYC), summing to 6.0 min.", "r²SCAN single point, 8 runs: from 16 s (20 atoms, 600 k-points) to 2.1 min (100 atoms, 24 k-points, cell with vacuum) on 16 vCPUs (AMD EPYC), summing to 9.7 min.", "Together these used 6.9 vCPU-hours.", "These runs were for 4 cuts of its faces together."]}}